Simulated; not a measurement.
{"formula": "Ca3Rh2Ga3", "space_group": "Pnma", "property": "Bader charges", "method": {"name": "r²SCAN, with Bader's analysis of the density", "program": "our DFT code", "known_error": "In our tests on over 100 crystals, our DFT code's and VASP's mean charges of an element differed by 0.01 e in the median, and by about 0.3 e at most, in perchlorates, where our DFT code's match a calculation with all the electrons."}, "notes": ["Sites are numbered by element in the order of the structure's list, and are given only where an element's atoms differ by 0.05 e or more.", "A Bader charge is not an oxidation state: in a salt it's usually smaller, and in an alloy it also counts how the atoms share the space.", "Our own script averages the atoms' charges, and gives any maximum of the density on a bond between two like atoms of a non-metal or metalloid to those atoms.", "Electrons between the atoms, as in an electride, count as an atom's unless the density has a maximum there."], "values": {"mean_charges_e": {"Ca": 1.36, "Rh": -1.42, "Ga": -0.42}, "charges_of_unlike_sites_e": {"Ga1": -1.0, "Ga2": -0.12}, "mean_basin_volumes_Å3": {"Ca": 15.0, "Rh": 27.6, "Ga": 24.6}}, "structure": {"cell": {"a": 8.059, "b": 14.789, "c": 5.835}, "sites": [["Ca", "4c", 0.1994, 0.25, 0.1187], ["Ca", "8d", 0.0475, 0.1085, 0.6162], ["Rh", "8d", 0.1082, 0.5956, 0.8987], ["Ga", "4c", 0.3555, 0.25, 0.5773], ["Ga", "8d", 0.1801, 0.0404, 0.1283]], "relaxed_in": "r²SCAN", "starting_structure": "a calculated one from the Materials Project"}, "ground_state": {"method": "r²SCAN", "program": "our DFT code", "energy_above_hull_meV_per_atom": 11, "magnetic_order": "none"}, "run_times": {"this_property": ["Our DFT code, r²SCAN single point with Bader charges (32 atoms, 120 k-points): 56 s on 16 vCPUs (AMD EPYC)."]}}